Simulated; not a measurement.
{"material": "amorphous SiO₂/largely crystalline HfO₂ with an oxide layer of 50% B and 50% La", "family": "dipole layers between amorphous silica and largely crystalline hafnia", "design": {"dopant": "B", "codopant": "La", "share": 50}, "added_cations_1e14_per_cm2": {"B": 3.63, "La": 3.63}, "method": "Learned potentials made this structure. NEP89 quenched the two films, and PET-MAD relaxed them, and then, with every mass set to 25 u, melted the middle of the stack at 5000 K, held it at 3200 K for 4.5 ps, cooled it to 1400 K in 9 ps and then to 100 K, and relaxed it. r²SCAN at 500 eV (PAW, Γ point, dipole correction) then relaxed it for up to 12 steps, towards 0.12 eV/Å. Atoms tagged 0 stayed where the potentials put them, and those tagged 2 moved as one body. The undoped stacks' and crystalline oxides' values were calculated beforehand in the DFT code, with the same PAW files. A threshold shift is the vacuum step of a blank, which is the same stack with a layer of HfO₂, less this stack's.", "check_against_measurements": "This method missed its check: for six elements, differences between mean shifts were 0.32 V off, where 0.25 was allowed and predicting no change gives 0.44. That supports a large change's direction, and not its size. The other quantities are unchecked.", "limits": "There is no silicon channel, gate metal or fixed charge, and the layer was put at the interface by hand. The potentials have no explicit long-range electrostatics. PET-MAD's energies favour large dipoles more than r²SCAN's do, so it probably exaggerates differences between layers. The slab's free faces can set its gap. The melt's height is fixed by an assumed volume for each oxide, which the added thickness mostly repeats.", "note": "This is one small glass. Its step scatters from glass to glass by 0.6 to 1.2 V, depending on the layer, so only the mean of many is a prediction. A state's shares are as the DFT code divides it among the atoms, and another division would give other shares.", "zero_of_the_shifts": "The blank only adds HfO₂ to HfO₂, which should shift nothing, yet its vacuum step lies 0.26 ± 0.05 V from that of the stack with no layer, for an unknown cause. So the zero of these shifts is unsure by about that much, and those from the blank were mostly more negative than the measured ones.", "threshold_shift_of_all_cells_V": {"mean": -0.439, "standard_error": 0.071, "cells": 127, "mean_from_the_stack_with_no_layer": -0.179}, "r2SCAN": {"vacuum_step_hafnia_less_silica_eV": -0.286, "slab_gap_eV": 3.946, "highest_filled_state_shares": {"Si": 0.0, "O": 0.95, "Hf": 0.05, "B": 0.0, "La": 0.0}, "lowest_empty_state_shares": {"Si": 0.0, "O": 0.46, "Hf": 0.42, "B": 0.01, "La": 0.1}, "threshold_shift_V": -1.187, "largest_force_left_eV_per_angstrom": 0.117, "dopants": {"B": {"effective_coordination_number": 2.84, "oxygen_bond_angstrom": 1.367, "share_of_its_oxygens_on_Si": 0.25, "share_of_its_oxygens_on_Hf": 0.67}, "La": {"effective_coordination_number": 4.53, "oxygen_bond_angstrom": 2.362, "share_of_its_oxygens_on_Si": 0.44, "share_of_its_oxygens_on_Hf": 0.44}}, "Si_O_Si_bridges": 42, "oxygens_on_one_Si": 12, "O_O_bonds": 0}, "structure_from_the_learned_potentials": {"cell_angstrom": [10.5, 10.5, 29.0], "elements": "Si Si O O O O O Si O O Si O O O Si O O O Si O O Si Si O O O O Si O O O O Si O Si O Si O Si O O O O O Si O Si Si Si O O Si Si O O O O O O Si O O O O O Si O Si Si O Si O O O O Hf O Hf Hf Hf O O O O O O Hf Hf Hf O O O Hf Hf Hf O O O O O Hf O O O O Hf Hf O O Hf O Hf O O O Hf Hf O O O Hf Hf O O Hf O Hf Hf O Hf O Hf O O O O O O O O O O O O B O O O La B La La La O O O O O O B O B O O", "tags": "00011101010000001100100100011011000111101101111110000000010110110001011022212212211211211212211211212222111122221212121212111122212211111111222211111111111111111111", "positions_angstrom": [[7.484, 8.54, 6.279], [7.099, 0.85, 6.268], [1.597, 6.34, 5.937], [5.66, 1.354, 12.0], [4.404, 0.765, 15.37], [8.044, 0.144, 11.638], [4.735, 9.194, 8.946], [2.587, 7.13, 11.038], [6.748, 2.186, 5.401], [10.369, 9.52, 11.823], [2.865, 2.581, 6.404], [6.34, 3.605, 7.512], [8.898, 7.745, 6.326], [1.711, 3.65, 5.967], [1.023, 4.974, 6.578], [5.766, 0.5, 7.167], [4.043, 6.384, 10.695], [7.48, 2.663, 10.877], [5.43, 6.338, 6.042], [4.28, 2.982, 5.764], [5.083, 4.659, 12.342], [6.027, 9.98, 8.418], [9.657, 0.68, 8.098], [9.897, 2.782, 11.587], [5.428, 6.012, 7.658], [2.886, 7.628, 7.894], [1.308, 4.886, 8.18], [3.088, 1.377, 14.549], [1.359, 6.26, 10.483], [9.919, 5.189, 6.386], [6.525, 0.373, 9.653], [8.111, 2.416, 13.522], [6.574, 5.019, 8.294], [10.076, 2.051, 8.892], [5.82, 3.424, 5.971], [1.599, 2.909, 10.228], [6.929, 1.145, 11.027], [4.916, 2.051, 19.3], [5.099, 5.661, 13.656], [6.456, 7.503, 5.613], [3.595, 1.18, 10.321], [9.973, 4.586, 9.811], [7.07, 8.876, 7.827], [2.422, 7.324, 12.619], [4.835, 4.917, 10.766], [6.229, 5.113, 9.9], [8.413, 3.254, 12.088], [4.196, 0.632, 11.77], [9.114, 9.574, 10.84], [3.097, 2.569, 8.003], [2.08, 8.963, 5.807], [1.762, 10.338, 6.638], [2.645, 7.499, 6.289], [8.332, 1.097, 7.287], [2.472, 10.2, 8.082], [7.482, 9.965, 5.467], [10.321, 6.966, 8.337], [2.579, 8.547, 10.26], [4.007, 6.961, 5.6], [0.469, 5.75, 9.259], [1.198, 6.02, 15.996], [2.395, 1.121, 5.883], [9.434, 10.122, 9.304], [4.029, 3.747, 10.082], [0.201, 0.15, 6.967], [9.241, 6.435, 7.216], [7.943, 5.784, 7.907], [0.001, 3.047, 10.096], [3.154, 8.936, 8.815], [8.241, 8.237, 10.717], [3.048, 2.547, 9.627], [5.884, 4.93, 5.315], [5.714, 4.163, 21.669], [5.716, 7.663, 21.662], [8.241, 0.67, 21.863], [2.606, 4.548, 15.957], [8.238, 7.668, 21.86], [4.457, 0.663, 23.246], [6.185, 8.086, 18.736], [9.707, 4.165, 23.258], [2.987, 7.66, 21.853], [4.56, 9.583, 11.792], [9.694, 1.78, 18.934], [0.467, 0.676, 21.664], [1.505, 6.193, 19.959], [7.049, 9.419, 20.02], [4.459, 4.161, 23.251], [8.079, 0.276, 18.921], [0.976, 4.282, 19.433], [5.747, 2.415, 23.626], [2.268, 0.857, 18.051], [0.463, 4.163, 21.675], [9.707, 7.666, 23.247], [8.347, 3.28, 18.226], [0.829, 0.659, 19.48], [3.308, 2.409, 23.681], [3.516, 5.88, 14.19], [1.759, 2.467, 20.01], [0.499, 9.418, 23.609], [9.815, 9.766, 19.14], [1.876, 9.414, 22.142], [0.465, 7.662, 21.664], [2.991, 0.666, 21.855], [3.308, 9.411, 23.667], [1.628, 7.562, 17.82], [3.404, 6.527, 18.803], [8.535, 7.89, 16.474], [2.75, 8.108, 14.818], [8.558, 5.921, 23.679], [9.711, 0.667, 23.249], [5.718, 0.673, 21.667], [1.872, 2.413, 22.155], [1.876, 0.393, 15.036], [5.747, 9.414, 23.613], [4.318, 8.509, 18.429], [7.123, 5.916, 22.151], [8.105, 4.833, 14.63], [8.239, 4.166, 21.872], [5.723, 7.055, 13.236], [3.309, 5.916, 23.677], [0.246, 7.898, 19.475], [7.126, 9.418, 22.15], [7.252, 2.138, 19.885], [8.329, 9.272, 15.013], [3.283, 2.649, 18.359], [7.638, 4.288, 16.611], [4.456, 7.66, 23.241], [1.871, 5.91, 22.154], [8.56, 9.417, 23.678], [5.767, 5.131, 17.161], [0.498, 5.918, 23.625], [7.123, 2.417, 22.157], [7.301, 9.449, 17.496], [6.403, 3.885, 18.739], [1.65, 9.352, 20.008], [4.297, 3.576, 16.884], [9.23, 7.368, 18.359], [5.409, 6.221, 19.064], [3.816, 6.033, 16.936], [2.707, 2.942, 14.798], [8.56, 2.416, 23.685], [5.747, 5.915, 23.618], [0.499, 2.413, 23.628], [2.988, 4.162, 21.869], [2.897, 7.167, 13.909], [8.163, 4.755, 12.573], [1.583, 3.695, 17.498], [3.186, 4.555, 19.206], [7.078, 0.554, 15.34], [9.25, 2.365, 14.454], [6.115, 8.052, 11.284], [3.086, 9.568, 16.598], [0.072, 9.697, 14.074], [5.93, 4.983, 14.884], [7.645, 1.527, 17.329], [3.23, 1.172, 12.934], [9.681, 3.571, 14.863], [0.154, 8.217, 16.115], [8.747, 6.532, 15.062], [0.984, 7.211, 16.57], [6.701, 6.99, 17.019], [6.067, 2.698, 19.372], [9.646, 4.584, 18.896], [9.481, 1.146, 14.925]]}, "structure_after_r2SCAN": {"cell_angstrom": [10.5, 10.5, 29.0], "elements": "Si Si O O O O O Si O O Si O O O Si O O O Si O O Si Si O O O O Si O O O O Si O Si O Si O Si O O O O O Si O Si Si Si O O Si Si O O O O O O Si O O O O O Si O Si Si O Si O O O O Hf O Hf Hf Hf O O O O O O Hf Hf Hf O O O Hf Hf Hf O O O O O Hf O O O O Hf Hf O O Hf O Hf O O O Hf Hf O O O Hf Hf O O Hf O Hf Hf O Hf O Hf O O O O O O O O O O O O B O O O La B La La La O O O O O O B O B O O", "tags": "00011101010000001100100100011011000111101101111110000000010110110001011022212212211211211212211211212222111122221212121212111122212211111111222211111111111111111111", "positions_angstrom": [[7.484, 8.54, 6.279], [7.099, 0.85, 6.268], [1.597, 6.34, 5.937], [5.736, 1.295, 11.979], [4.727, 0.697, 15.161], [8.102, 0.048, 11.614], [4.735, 9.194, 8.946], [2.631, 7.108, 11.023], [6.748, 2.186, 5.401], [10.543, 9.57, 11.716], [2.865, 2.581, 6.404], [6.34, 3.605, 7.512], [8.898, 7.745, 6.326], [1.711, 3.65, 5.967], [1.023, 4.974, 6.578], [5.766, 0.5, 7.167], [4.07, 6.343, 10.681], [7.551, 2.585, 10.823], [5.43, 6.338, 6.042], [4.28, 2.982, 5.764], [5.238, 4.637, 12.295], [6.027, 9.98, 8.418], [9.657, 0.68, 8.098], [9.967, 2.716, 11.553], [5.428, 6.012, 7.658], [2.886, 7.628, 7.894], [1.308, 4.886, 8.18], [3.357, 1.313, 14.452], [1.393, 6.252, 10.469], [9.919, 5.189, 6.386], [6.584, 0.337, 9.634], [8.236, 2.417, 13.475], [6.574, 5.019, 8.294], [10.076, 2.051, 8.892], [5.82, 3.424, 5.971], [1.658, 2.866, 10.215], [7.006, 1.073, 11.015], [5.341, 1.978, 19.119], [5.338, 5.663, 13.579], [6.456, 7.503, 5.613], [3.691, 1.135, 10.261], [10.014, 4.564, 9.82], [7.07, 8.876, 7.827], [2.468, 7.275, 12.605], [4.877, 4.892, 10.755], [6.265, 5.117, 9.889], [8.482, 3.211, 12.012], [4.3, 0.536, 11.691], [9.239, 9.54, 10.817], [3.097, 2.569, 8.003], [2.08, 8.963, 5.807], [1.762, 10.338, 6.638], [2.645, 7.499, 6.289], [8.332, 1.097, 7.287], [2.472, 10.2, 8.082], [7.482, 9.965, 5.467], [10.321, 6.966, 8.337], [2.598, 8.534, 10.262], [4.007, 6.961, 5.6], [0.476, 5.752, 9.265], [1.543, 5.956, 15.836], [2.395, 1.121, 5.883], [9.446, 10.102, 9.27], [4.085, 3.713, 10.076], [0.201, 0.15, 6.967], [9.241, 6.435, 7.216], [7.943, 5.784, 7.907], [0.064, 3.026, 10.08], [3.154, 8.936, 8.815], [8.448, 8.153, 10.702], [3.107, 2.511, 9.622], [5.884, 4.93, 5.315], [6.146, 4.095, 21.45], [6.148, 7.596, 21.444], [8.674, 0.602, 21.644], [2.944, 4.476, 15.816], [8.671, 7.6, 21.641], [4.889, 0.595, 23.028], [6.606, 7.988, 18.581], [10.139, 4.098, 23.04], [3.419, 7.592, 21.635], [4.709, 9.5, 11.666], [10.108, 1.716, 18.7], [0.899, 0.608, 21.446], [1.888, 6.129, 19.742], [7.489, 9.358, 19.814], [4.891, 4.093, 23.033], [8.495, 0.198, 18.686], [1.345, 4.218, 19.238], [6.179, 2.347, 23.407], [2.71, 0.802, 17.901], [0.895, 4.095, 21.456], [10.14, 7.598, 23.028], [8.753, 3.199, 18.008], [1.233, 0.601, 19.283], [3.74, 2.341, 23.462], [3.755, 5.88, 14.077], [2.159, 2.409, 19.812], [0.931, 9.35, 23.39], [10.238, 9.708, 18.909], [2.308, 9.346, 21.923], [0.897, 7.594, 21.446], [3.423, 0.598, 21.637], [3.741, 9.343, 23.448], [2.018, 7.519, 17.627], [3.785, 6.479, 18.632], [8.901, 7.821, 16.295], [3.004, 8.106, 14.724], [8.99, 5.853, 23.461], [10.143, 0.599, 23.031], [6.15, 0.605, 21.448], [2.304, 2.345, 21.936], [2.172, 0.384, 15.076], [6.179, 9.346, 23.395], [4.737, 8.424, 18.281], [7.556, 5.848, 21.933], [8.4, 4.8, 14.481], [8.671, 4.099, 21.653], [5.93, 7.065, 13.143], [3.741, 5.848, 23.459], [0.634, 7.84, 19.28], [7.558, 9.35, 21.932], [7.689, 2.062, 19.666], [8.729, 9.205, 14.836], [3.698, 2.595, 18.217], [7.99, 4.21, 16.414], [4.888, 7.593, 23.023], [2.303, 5.843, 21.935], [8.992, 9.349, 23.459], [6.121, 5.06, 17.012], [0.93, 5.85, 23.407], [7.555, 2.349, 21.938], [7.661, 9.369, 17.298], [6.81, 3.806, 18.546], [2.054, 9.284, 19.793], [4.659, 3.507, 16.712], [9.574, 7.318, 18.212], [5.785, 6.133, 18.897], [4.181, 5.961, 16.775], [3.072, 2.901, 14.615], [8.992, 2.348, 23.467], [6.179, 5.847, 23.4], [0.931, 2.345, 23.41], [3.42, 4.094, 21.65], [3.092, 7.138, 13.841], [8.255, 4.728, 12.424], [1.951, 3.612, 17.327], [3.564, 4.497, 19.013], [7.418, 0.454, 15.128], [9.53, 2.336, 14.243], [6.301, 7.97, 11.158], [3.493, 9.534, 16.514], [0.492, 9.627, 13.952], [6.208, 4.986, 14.765], [8.059, 1.45, 17.094], [3.282, 0.993, 12.84], [10.004, 3.543, 14.581], [0.492, 8.137, 15.963], [9.095, 6.482, 14.861], [1.353, 7.155, 16.4], [7.086, 6.9, 16.856], [6.494, 2.622, 19.178], [10.02, 4.527, 18.695], [9.822, 1.101, 14.602]]}, "run_times": ["melt and quench of 2 cells with the learned potential PET-MAD, 64 runs (164 atoms): 2,577 to 6,967 s each on 4 vCPUs (AMD EPYC, Intel Xeon).", "r²SCAN relaxation, 128 runs (164 atoms): 108 to 1,309 s each on 16 vCPUs (AMD EPYC, Intel Xeon).", "HSE06 single point, 4 runs (164 atoms): 462 to 639 s each on 16 vCPUs (AMD EPYC)."]}